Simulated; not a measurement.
{"formula": "MgZr4Ru5", "space_group": "P4/mmm", "property": "Mössbauer parameters", "of": {"nucleus": "99Ru"}, "method": {"name": "r²SCAN", "program": "dft", "known_error": "In our tests its isomer shifts missed 11 measured ones by 0.06 mm/s on average, of a range of 1.9."}, "notes": ["The parameters are for atoms at rest. Velocities are for the γ ray of 89.4 keV. The coupling is eQVzz, for the excited level's tabulated quadrupole moment Q of +231 mb (Stone, IAEA, INDC(NDS)-0833, 2021). A site's number counts its element's sites in the structure's order.", "The isomer shift is against Ru metal, from the density at the nucleus by a straight line that is fitted to the measured shifts of 11 sites. Four of those are complex ions, which we calculated in salts of our own choice. We haven't compared this nucleus's calculated couplings with measured ones."], "structure": {"cell": {"a": 3.248, "c": 16.02}, "sites": [["Mg", "1a", 0, 0, 0], ["Zr", "2g", 0, 0, 0.1905], ["Zr", "2g", 0, 0, 0.3969], ["Ru", "1d", 0.5, 0.5, 0.5], ["Ru", "2h", 0.5, 0.5, 0.0997], ["Ru", "2h", 0.5, 0.5, 0.2989]], "relaxed_in": "r²SCAN", "starting_structure": "a calculated one from the Alexandria database"}, "values": {"sites": {"Ru1": {"isomer_shift_mm_per_s": -0.05, "quadrupole_coupling_mm_per_s": 0.0, "Vzz_1e21_V_per_m2": 0.042, "asymmetry": 0, "Vzz_axis": "along c"}, "Ru2": {"isomer_shift_mm_per_s": -0.24, "quadrupole_coupling_mm_per_s": -0.22, "Vzz_1e21_V_per_m2": -2.84, "asymmetry": 0, "Vzz_axis": "along c"}, "Ru3": {"isomer_shift_mm_per_s": -0.05, "quadrupole_coupling_mm_per_s": -0.01, "Vzz_1e21_V_per_m2": -0.081, "asymmetry": 0, "Vzz_axis": "along c"}}, "mean_isomer_shift_mm_per_s": -0.13}, "ground_state": {"method": "r²SCAN", "program": "dft", "energy_above_hull_meV_per_atom": 32, "magnetic_order": "none"}, "notes_on_the_results": {"notes": ["By Löwdin's projections, Ru1's d orbitals hold 7.44 electrons, and dxy + dx²−y² − (dxz + dyz)/2 − dz² is 0.00, with z along the axis of Vzz; Ru2's d orbitals hold 7.67 electrons, and dxy + dx²−y² − (dxz + dyz)/2 − dz² is −0.04, with z along the axis of Vzz; Ru3's d orbitals hold 7.44 electrons, and dxy + dx²−y² − (dxz + dyz)/2 − dz² is +0.01, with z along the axis of Vzz. These counts move charge from anions to cations, so they compare only between sites with like neighbours, and to about 0.03 electron. A positive imbalance makes Vzz more positive, but uneven p orbitals, which aren't counted, often outweigh it."]}, "run_times": {"this_property": ["r²SCAN single point with electric field gradients, 2 runs (10 atoms): 10 s (1,176 k-points) and 21 s (2,352 k-points) on 16 vCPUs (AMD EPYC).", "r²SCAN single point (10 atoms, 512 k-points): 24 s on 4 vCPUs (Intel Xeon).", "Together these used 9.9 vCPU-minutes."]}}